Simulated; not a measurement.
{"formula": "C12H10Cl2HgN2", "space_group": "P-1", "property": "electric field gradients and quadrupole couplings", "method": {"name": "r²SCAN+rVV10", "program": "dft", "known_error": "These runs use's own PAW data, which differ from the ground state's."}, "notes": ["The gradients are for atoms at rest. Vzz is the tensor's principal value of largest size. A coupling is the size of eQVzz/h, for the isotope's tabulated quadrupole moment Q (Stone, IAEA, INDC(NDS)-0833, 2021). A site's number counts its element's sites in the structure's order.", "Spin–orbit coupling is left out, which can move the gradients at and beside Hg. In our tests it moved some heavy elements' by next to nothing, and Bi's in Bi₂Se₃ by over half.", "We haven't compared a gradient at Hg with measurement, so the known error doesn't cover it.", "Our tests had no ²H, and no ¹⁴N in a molecule. Where water or a CH₃, NH₃ or NH₄ group turns, a measured coupling is an average, and can be far smaller.", "The remaining notes are on the crystal's structure and ground state.", "In a crystal of molecules, the gap in r²SCAN+rVV10 was typically 35 to 45% narrower than by G₀W₀ in our tests."], "caution": "Some of these results are doubtful; see the notes after them.", "structure": {"cell": {"a": 7.805, "b": 8.504, "c": 9.912, "alpha": 106.16, "beta": 102.5, "gamma": 99.5}, "sites": [["N", "2i", 0.1921, 0.234, 0.1122], ["N", "2i", 0.2925, 0.0145, 0.8946], ["H", "2i", 0.0624, 0.3748, 0.4157], ["H", "2i", 0.0938, 0.0921, 0.4304], ["H", "2i", 0.1279, 0.4571, 0.2067], ["H", "2i", 0.1829, 0.8992, 0.2294], ["H", "2i", 0.2545, 0.8417, 1.0057], ["H", "2i", 0.3137, 0.0822, 0.6595], ["H", "2i", 0.3502, 0.6977, 0.8624], ["H", "2i", 0.3601, 0.8915, 0.4368], ["H", "2i", 0.3963, 0.5137, 0.6447], ["H", "2i", 0.4033, 0.61, 0.4286], ["Hg", "2i", 0.2774, 0.3103, 0.9242], ["C", "2i", 0.1045, 0.2888, 0.3333], ["C", "2i", 0.1219, 0.1316, 0.3409], ["C", "2i", 0.1405, 0.3354, 0.2164], ["C", "2i", 0.1723, 0.025, 0.2305], ["C", "2i", 0.2073, 0.0806, 0.1175], ["C", "2i", 0.2553, 0.9678, 0.9992], ["C", "2i", 0.3289, 0.904, 0.7757], ["C", "2i", 0.3335, 0.9578, 0.6552], ["C", "2i", 0.3534, 0.7431, 0.7708], ["C", "2i", 0.3593, 0.8512, 0.531], ["C", "2i", 0.3809, 0.6385, 0.6469], ["C", "2i", 0.3839, 0.6919, 0.5266], ["Cl", "2i", 0.0729, 0.3206, 0.7045], ["Cl", "2i", 0.3971, 0.629, 0.12]], "relaxed_in": "r²SCAN+rVV10", "starting_structure": "a measured one from the Crystallography Open Database"}, "values": {"sites": {"N1": {"Vzz_1e21_V_per_m2": -5.75, "asymmetry": 0.14, "isotope": "14N", "quadrupole_coupling_size_MHz": 2.84, "highest_NQR_line_MHz": 2.23}, "N2": {"Vzz_1e21_V_per_m2": -7.49, "asymmetry": 0.28, "isotope": "14N", "quadrupole_coupling_size_MHz": 3.7, "highest_NQR_line_MHz": 3.04}, "H1": {"Vzz_1e21_V_per_m2": 2.74, "asymmetry": 0.05, "isotope": "2H", "quadrupole_coupling_size_MHz": 0.189, "highest_NQR_line_MHz": 0.144}, "H2": {"Vzz_1e21_V_per_m2": 2.7, "asymmetry": 0.03, "isotope": "2H", "quadrupole_coupling_size_MHz": 0.187, "highest_NQR_line_MHz": 0.141}, "H3": {"Vzz_1e21_V_per_m2": 2.59, "asymmetry": 0.08, "isotope": "2H", "quadrupole_coupling_size_MHz": 0.179, "highest_NQR_line_MHz": 0.138}, "H4": {"Vzz_1e21_V_per_m2": 2.66, "asymmetry": 0.07, "isotope": "2H", "quadrupole_coupling_size_MHz": 0.184, "highest_NQR_line_MHz": 0.141}, "H5": {"Vzz_1e21_V_per_m2": 2.47, "asymmetry": 0.09, "isotope": "2H", "quadrupole_coupling_size_MHz": 0.17, "highest_NQR_line_MHz": 0.132}, "H6": {"Vzz_1e21_V_per_m2": 2.71, "asymmetry": 0.08, "isotope": "2H", "quadrupole_coupling_size_MHz": 0.187, "highest_NQR_line_MHz": 0.144}, "H7": {"Vzz_1e21_V_per_m2": 2.69, "asymmetry": 0.08, "isotope": "2H", "quadrupole_coupling_size_MHz": 0.186, "highest_NQR_line_MHz": 0.143}, "H8": {"Vzz_1e21_V_per_m2": 2.79, "asymmetry": 0.05, "isotope": "2H", "quadrupole_coupling_size_MHz": 0.193, "highest_NQR_line_MHz": 0.147}, "H9": {"Vzz_1e21_V_per_m2": 2.75, "asymmetry": 0.06, "isotope": "2H", "quadrupole_coupling_size_MHz": 0.19, "highest_NQR_line_MHz": 0.145}, "H10": {"Vzz_1e21_V_per_m2": 2.77, "asymmetry": 0.05, "isotope": "2H", "quadrupole_coupling_size_MHz": 0.192, "highest_NQR_line_MHz": 0.146}, "Hg": {"Vzz_1e21_V_per_m2": -19.2, "asymmetry": 0.15, "Vzz_axis": "at 26° to its shortest bond (to N)", "isotope": "201Hg", "quadrupole_coupling_size_MHz": 180, "highest_NQR_line_MHz": 90.1}, "C1": {"Vzz_1e21_V_per_m2": 3.59, "asymmetry": 0.09}, "C2": {"Vzz_1e21_V_per_m2": 4.34, "asymmetry": 0.03}, "C3": {"Vzz_1e21_V_per_m2": 3.66, "asymmetry": 0.78}, "C4": {"Vzz_1e21_V_per_m2": 3.62, "asymmetry": 0.14}, "C5": {"Vzz_1e21_V_per_m2": 2.58, "asymmetry": 0.82}, "C6": {"Vzz_1e21_V_per_m2": 3.76, "asymmetry": 0.18}, "C7": {"Vzz_1e21_V_per_m2": -2.83, "asymmetry": 0.27}, "C8": {"Vzz_1e21_V_per_m2": 3.17, "asymmetry": 0.22}, "C9": {"Vzz_1e21_V_per_m2": 3.0, "asymmetry": 0.18}, "C10": {"Vzz_1e21_V_per_m2": 3.38, "asymmetry": 0.07}, "C11": {"Vzz_1e21_V_per_m2": 3.45, "asymmetry": 0.05}, "C12": {"Vzz_1e21_V_per_m2": 3.44, "asymmetry": 0.09}, "Cl1": {"Vzz_1e21_V_per_m2": 17.8, "asymmetry": 0.08, "isotope": "35Cl", "quadrupole_coupling_size_MHz": 35.2, "highest_NQR_line_MHz": 17.6}, "Cl2": {"Vzz_1e21_V_per_m2": -8.33, "asymmetry": 0.61, "isotope": "35Cl", "quadrupole_coupling_size_MHz": 16.5, "highest_NQR_line_MHz": 8.72}}}, "ground_state": {"method": "r²SCAN+rVV10", "program": "dft", "energy_above_hull_meV_per_atom": 258, "magnetic_order": "none"}, "notes_on_the_results": {"notes": ["Where the asymmetry is near 1, Vzz's sign and axis say little.", "The remaining notes are on the crystal's structure and ground state.", "Its volume ends 7% smaller than in the measured structure from which it began. The calculation leaves out thermal and zero-point expansion."]}, "run_times": {"this_property": ["r²SCAN+rVV10 single point with electric field gradients (54 atoms, 80 k-points): 2.0 min on 4 vCPUs (Intel Xeon)."]}}